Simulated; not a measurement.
{"formula": "CaIrSi2", "space_group": "Cmcm", "property": "Bader charges", "method": {"name": "r²SCAN, with Bader's analysis of the density", "program": "our DFT code", "known_error": "In our tests on over 100 crystals, our DFT code's and VASP's mean charges of an element differed by 0.01 e in the median, and by about 0.3 e at most, in perchlorates, where our DFT code's match a calculation with all the electrons."}, "notes": ["Sites are numbered by element in the order of the structure's list, and are given only where an element's atoms differ by 0.05 e or more.", "A Bader charge is not an oxidation state: in a salt it's usually smaller, and in an alloy it also counts how the atoms share the space.", "Our own script averages the atoms' charges, and gives any maximum of the density on a bond between two like atoms of a non-metal or metalloid to those atoms.", "Electrons between the atoms, as in an electride, count as an atom's unless the density has a maximum there.", "The values leave out spin–orbit coupling."], "caution": "The crystal's structure or ground state is in some doubt; see the notes after the results.", "values": {"mean_charges_e": {"Ca": 1.41, "Ir": -2.25, "Si": 0.42}, "charges_of_unlike_sites_e": {"Si1": -0.36, "Si2": 1.2}, "mean_basin_volumes_Å3": {"Ca": 13.1, "Ir": 26.6, "Si": 16.7}}, "structure": {"cell": {"a": 4.313, "b": 17.339, "c": 3.911}, "sites": [["Ca", "4c", 0, 0.1047, 0.25], ["Ir", "4c", 0, 0.3235, 0.25], ["Si", "4c", 0, 0.4604, 0.25], ["Si", "4c", 0, 0.7544, 0.25]], "relaxed_in": "r²SCAN", "starting_structure": "a calculated one from the Open Quantum Materials Database"}, "ground_state": {"method": "r²SCAN", "program": "our DFT code", "energy_above_hull_meV_per_atom": 19, "magnetic_order": "none"}, "notes_on_the_results": {"notes": ["The remaining notes are on the crystal's structure and ground state.", "Learned potentials relaxed some other structures of this formula and put them higher, and DFT didn't calculate them, so one may still be lower."]}, "run_times": {"this_property": ["Our DFT code, r²SCAN single point with Bader charges (8 atoms, 576 k-points): 22 s on 4 vCPUs (AMD EPYC)."]}}